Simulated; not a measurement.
{"formula": "Mn2NbAl", "space_group": "Fm-3m", "property": "surface energy and work function", "of": {"face": "(1 1 1)", "terminations": ["Mn, with Al at 0.90 Å beneath it as cut", "Nb, with Mn at 0.90 Å beneath it as cut"]}, "method": {"name": "r²SCAN on a slab", "program": "dft", "known_error": "In our r²SCAN tests on four faces of Fe and Ni, work functions were 0.25 to 1.0 eV too low, and Fe's mean surface energy matched measurement; other magnets' are untested."}, "notes": ["The slab was started in the crystal's magnetic order, and no other was tried at the face.", "The surface stress is rough: in our test on one face of a metal, it went from 0.8 to 1.9 N/m with the mesh and the thickness.", "The moments are sizes, for each element's outermost atoms, however deep those lie. Each is within a sphere whose radius is about 0.4 of its atom's shortest bond, so a change in that bond at the face changes the value by that alone.", "The cut breaks 23.9 Mn–Nb (2.69 Å), 17.9 Mn–Mn (3.11 Å), 17.9 Nb–Al (3.11 Å) and 11.9 Mn–Al (2.69 Å) bonds per nm², for the two new faces together.", "The slab's two sides differ, so its energy and stress are their means, and any pair of numbers is in the order of the terminations.", "The slab is bare and stoichiometric. A learned potential (PET-OMat) chose its cut and starting positions, from which r²SCAN relaxed it, with its middle held. A reconstruction may have been missed, and no other thickness was tried.", "The remaining notes are on the crystal's structure and ground state.", "r²SCAN can give a metal moments that are too large, or that the real one lacks, and can choose the wrong order.", "r²SCAN's large moments on Mn made several metals' volumes over 5% too large in our tests."], "values": {"mean_surface_energy_J_per_m2": 2.17, "work_function_eV": [3.26, 3.31], "mean_tensile_surface_stress_averaged_over_directions_N_per_m": 1.6, "outer_atoms_move_out_from_slab_middle_A": [{"Mn": -0.06}, {"Nb": -0.17}], "moment_within_spheres_of_topmost_atoms_μB": [{"Mn": 3.97, "Nb": 0.91}, {"Mn": 3.01, "Nb": 1.16}], "their_moment_within_spheres_in_the_crystal_μB": [{"Mn": 3.3, "Nb": 0.99}, {"Mn": 3.3, "Nb": 0.99}]}, "structure": {"cell": {"a": 6.22}, "sites": [["Mn", "8c", 0.25, 0.25, 0.25], ["Nb", "4a", 0, 0, 0], ["Al", "4b", 0.5, 0.5, 0.5]], "relaxed_in": "r²SCAN", "starting_structure": "a calculated one from the Open Quantum Materials Database", "slab": {"atoms": 12, "thickness_A": 10.8, "surface_cell": {"a": 4.4, "b": 4.4, "gamma": 120.0}}}, "ground_state": {"method": "r²SCAN", "program": "dft", "energy_above_hull_meV_per_atom": 0, "magnetic_order": "ferrimagnetic"}, "run_times": {"this_property": ["The learned potential PET-OMat, first guess at the structure, which DFT may not use (4 atoms): 9 s on 4 vCPUs (AMD EPYC).", "The learned potential PET-OMat, screening and relaxations of candidate slabs, 3 runs (at most 96 atoms): from 17 s (1 face) to 2.0 min (8 faces) on 16 vCPUs (AMD EPYC), summing to 2.6 min.", "r²SCAN relaxation in a fixed cell, 3 runs (spin-polarised, cell with vacuum, 5 steps): from 19 s (16 atoms, 81 k-points) to 28 s (20 atoms, 54 k-points) on 16 vCPUs, summing to 69 s.", "r²SCAN single point, 3 runs (spin-polarised, cell with vacuum): from 14 s (12 atoms, 169 k-points) to 49 s (16 atoms, 169 k-points) on 16 vCPUs, summing to 91 s.", "r²SCAN single point, 3 runs (4 atoms, spin-polarised): from 54 s (3,211 k-points) to 1.8 min (3,510 k-points) on 4 vCPUs (AMD EPYC), summing to 3.6 min.", "Together these used 1.7 vCPU-hours.", "These runs were for 3 cuts of its faces together."]}}